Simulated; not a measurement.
{"material": "amorphous Hf₀.₉Zr₀.₁O₂ on Si", "family": "amorphous insulators on silicon, germanium and other cubic channels", "design": {"channel": "Si", "host": "Hf", "guest": "Zr", "share": 0.1, "nitrogen": 0}, "what": "one cell of amorphous Hf₀.₉Zr₀.₁O₂", "formula": "Hf30Zr3O66", "method": "Quenched from the melt with the learned potential PET-MAD, which also gave the vibrations, and relaxed with its cell in r²SCAN (our DFT code). The gap with vibrations is from one snapshot, so its difference from the gap at rest is noisy. A gap is at Γ. It passes over one filled level for every 20 anions, and up to as many empty ones that are spread over fewer than ten atoms. The optical permittivity is from r²SCAN in VASP.", "check_against_measurements": {"summary": "This method failed its check, against internal photoemission from one group on 12 channels and photoemission from seven groups on silicon. Between channels, a change in the insulator's conduction edge over the channel's valence edge was 0.68 eV off (root mean square), where 0.5 was allowed and predicting no change gives 0.70. A change of insulator was 0.69 eV off for electrons, against 0.64, and 0.87 for holes, against 0.92. Without silica, both were about twice as far off as predicting no change. Against internal photoemission, the conduction edges of insulators other than silica lay 0.5 eV too low on silicon, on average, and 0.5 eV too high on germanium. Barriers for holes were 0.7 eV too high on average, and Al₂O₃'s and HfO₂'s on silicon 0.9 to 2.3 eV too high. Nine of the alloy channels weren't compared, SiGe among them. The channel's gap, which the barrier for electrons subtracts, is unchecked, as are the density, the permittivity and the bonds.", "properties": {}}, "caveats": ["By our own rule, a cell is partly crystallised if its cations' strongest Bragg peak is over half a perfect crystal's. Glassy ones have 0.15 to 0.4 of it, and some lie between.", "The hybrid's gaps of these glasses can miss those of real films by about 2 eV either way. Silica's is 9.9 eV against a measured 8.9 (Afanas'ev and Stesmans, 2000)."], "quench_ps": 13.8, "partly_crystallised": false, "density_g_cm3": 8.143, "optical_permittivity_zz": 3.952, "gap_ev": {"r2scan": 4.654, "hse06": 5.733, "dielectric_dependent_pbe0": 6.52, "dielectric_dependent_pbe0_with_vibrations": 6.217}, "cations": {"Hf": {"anions_around": 6.367, "median_bond_angstrom": 2.101}, "Zr": {"anions_around": 6.333, "median_bond_angstrom": 2.094}}, "largest_force_left_ev_angstrom": 0.031, "structure_from_learned_potential": {"lattice_angstrom": [[11.124, 0.0, 0.0], [0.0, 11.124, 0.0], [0.0, 0.0, 11.124]], "sites_fractional": [["O", 0.4771, 0.299, 0.8244], ["O", 0.3371, 0.4108, 0.655], ["O", 0.0819, 0.3694, 0.5404], ["Hf", 0.7164, 0.382, 0.3437], ["Hf", 0.5861, 0.8924, 0.4545], ["O", 0.2143, 0.6091, 0.6188], ["Hf", 0.0695, 0.7201, 0.6456], ["Hf", 0.7963, 0.0638, 0.0087], ["O", 0.6056, 0.8339, 0.642], ["O", 0.665, 0.7343, 0.4096], ["Hf", 0.4321, 0.7527, 0.9531], ["O", 0.9608, 0.8674, 0.7006], ["O", 0.517, 0.7272, 0.1031], ["Hf", 0.3274, 0.0383, 0.4606], ["O", 0.5429, 0.2907, 0.3518], ["O", 0.2452, 0.6931, 0.2875], ["O", 0.6522, 0.1517, 0.9219], ["Zr", 0.2166, 0.5118, 0.2485], ["O", 0.1322, 0.9294, 0.8377], ["O", 0.2913, 0.0306, 0.6563], ["Hf", 0.2267, 0.0026, 0.9656], ["Hf", 0.662, 0.6049, 0.5235], ["O", 0.4018, 0.221, 0.5379], ["O", 0.9883, 0.5455, 0.6463], ["O", 0.7599, 0.2148, 0.4074], ["O", 0.4873, 0.8538, 0.2929], ["O", 0.5071, 0.0599, 0.4154], ["O", 0.1793, 0.9373, 0.1291], ["Hf", 0.0962, 0.7971, 0.3667], ["O", 0.5265, 0.6436, 0.8381], ["Hf", 0.4041, 0.2707, 0.2373], ["O", 0.0199, 0.7372, 0.0416], ["Hf", 0.8295, 0.024, 0.6759], ["O", 0.2503, 0.9172, 0.3444], ["Hf", 0.9131, 0.5906, 0.1443], ["Hf", 0.3643, 0.2141, 0.7209], ["Hf", 0.4389, 0.927, 0.7078], ["O", 0.7849, 0.7108, 0.1552], ["O", 0.3684, 0.0709, 0.8659], ["Hf", 0.8764, 0.5382, 0.8105], ["O", 0.8793, 0.2124, 0.9572], ["O", 0.2773, 0.7089, 0.0378], ["Hf", 0.035, 0.0476, 0.1693], ["Hf", 0.1496, 0.4321, 0.6969], ["Hf", 0.8469, 0.054, 0.3719], ["Hf", 0.9837, 0.5177, 0.4543], ["O", 0.0754, 0.417, 0.3254], ["O", 0.7924, 0.9438, 0.8437], ["O", 0.819, 0.7116, 0.8831], ["O", 0.8081, 0.4862, 0.467], ["O", 0.6493, 0.9602, 0.0734], ["O", 0.1617, 0.1216, 0.5134], ["O", 0.5245, 0.0906, 0.6815], ["O", 0.9436, 0.0284, 0.5307], ["O", 0.9285, 0.5283, 0.9793], ["O", 0.0213, 0.6316, 0.293], ["Hf", 0.3328, 0.8322, 0.2041], ["Hf", 0.1438, 0.2609, 0.4002], ["O", 0.303, 0.3964, 0.3872], ["O", 0.1921, 0.2565, 0.7668], ["Hf", 0.5139, 0.0547, 0.9847], ["O", 0.0133, 0.3961, 0.8147], ["O", 0.0456, 0.6802, 0.8213], ["O", 0.1441, 0.8565, 0.5429], ["O", 0.743, 0.4258, 0.8243], ["O", 0.3436, 0.7755, 0.7734], ["O", 0.8504, 0.0873, 0.182], ["O", 0.596, 0.3399, 0.6], ["O", 0.4894, 0.578, 0.5845], ["O", 0.1282, 0.1467, 0.0151], ["O", 0.9555, 0.9729, 0.0152], ["O", 0.3848, 0.9199, 0.0396], ["O", 0.5389, 0.885, 0.8671], ["O", 0.7175, 0.9402, 0.3169], ["O", 0.9887, 0.9225, 0.2995], ["O", 0.9839, 0.1101, 0.747], ["O", 0.9875, 0.7019, 0.4876], ["Hf", 0.031, 0.2277, 0.875], ["Hf", 0.9575, 0.8356, 0.8945], ["O", 0.7485, 0.1819, 0.6768], ["O", 0.4544, 0.1628, 0.1081], ["O", 0.114, 0.5051, 0.1048], ["O", 0.2466, 0.5316, 0.8413], ["Hf", 0.6039, 0.1698, 0.5261], ["O", 0.7147, 0.0115, 0.5272], ["Hf", 0.1367, 0.6153, 0.9704], ["Hf", 0.4482, 0.4054, 0.5017], ["Zr", 0.6703, 0.7581, 0.795], ["Hf", 0.1014, 0.0063, 0.6438], ["O", 0.2817, 0.166, 0.3147], ["O", 0.0218, 0.165, 0.3094], ["O", 0.3424, 0.4168, 0.1608], ["O", 0.4161, 0.8869, 0.5322], ["Hf", 0.6496, 0.2854, 0.7878], ["O", 0.8137, 0.4524, 0.2179], ["O", 0.7473, 0.6312, 0.6822], ["Zr", 0.652, 0.8164, 0.1942], ["Hf", 0.3692, 0.5998, 0.7202], ["O", 0.5855, 0.4964, 0.3978]]}, "structure_after_r2scan": {"lattice_angstrom": [[11.059, -0.152, -0.061], [-0.152, 10.956, 0.131], [-0.061, 0.131, 11.254]], "sites_fractional": [["O", 0.4789, 0.3057, 0.8155], ["O", 0.3338, 0.4094, 0.6494], ["O", 0.0799, 0.3702, 0.5392], ["Hf", 0.7108, 0.3883, 0.3377], ["Hf", 0.5823, 0.8907, 0.4563], ["O", 0.2154, 0.6109, 0.6198], ["Hf", 0.0746, 0.7237, 0.6464], ["Hf", 0.7976, 0.0597, 0.0074], ["O", 0.6095, 0.847, 0.6514], ["O", 0.6708, 0.7358, 0.4239], ["Hf", 0.4305, 0.7385, 0.9604], ["O", 0.9629, 0.8685, 0.7016], ["O", 0.5349, 0.7169, 0.095], ["Hf", 0.3233, 0.0371, 0.4667], ["O", 0.5397, 0.2916, 0.3461], ["O", 0.2411, 0.6933, 0.295], ["O", 0.6498, 0.1471, 0.9201], ["Zr", 0.222, 0.5142, 0.2405], ["O", 0.1326, 0.9367, 0.8432], ["O", 0.2921, 0.0311, 0.6592], ["Hf", 0.2295, 0.0069, 0.9697], ["Hf", 0.6674, 0.5957, 0.5284], ["O", 0.4025, 0.223, 0.5349], ["O", 0.9874, 0.545, 0.6466], ["O", 0.7587, 0.2199, 0.4007], ["O", 0.4874, 0.842, 0.2929], ["O", 0.5016, 0.0589, 0.4148], ["O", 0.1801, 0.9399, 0.1329], ["Hf", 0.0937, 0.8004, 0.3683], ["O", 0.5238, 0.6386, 0.8389], ["Hf", 0.4023, 0.2648, 0.2315], ["O", 0.0303, 0.7351, 0.0365], ["Hf", 0.8241, 0.0204, 0.6717], ["O", 0.2519, 0.919, 0.3459], ["Hf", 0.9156, 0.5926, 0.1413], ["Hf", 0.3632, 0.2159, 0.7172], ["Hf", 0.4408, 0.9282, 0.7134], ["O", 0.7959, 0.7209, 0.1565], ["O", 0.3721, 0.0695, 0.8669], ["Hf", 0.8779, 0.5393, 0.809], ["O", 0.8788, 0.2129, 0.9543], ["O", 0.2798, 0.6828, 0.0524], ["Hf", 0.0354, 0.0514, 0.1695], ["Hf", 0.1483, 0.4316, 0.6938], ["Hf", 0.8464, 0.0596, 0.3695], ["Hf", 0.9856, 0.5203, 0.4542], ["O", 0.0766, 0.4254, 0.327], ["O", 0.7919, 0.9398, 0.8434], ["O", 0.8206, 0.7075, 0.8853], ["O", 0.8092, 0.486, 0.4616], ["O", 0.6503, 0.9578, 0.0778], ["O", 0.1626, 0.1289, 0.5164], ["O", 0.5257, 0.0992, 0.6823], ["O", 0.9404, 0.0325, 0.5307], ["O", 0.9328, 0.528, 0.9768], ["O", 0.0108, 0.6394, 0.2942], ["Hf", 0.3277, 0.8336, 0.2095], ["Hf", 0.144, 0.2664, 0.3992], ["O", 0.3022, 0.4007, 0.382], ["O", 0.1889, 0.2496, 0.763], ["Hf", 0.5147, 0.0459, 0.9891], ["O", 0.0199, 0.3989, 0.8199], ["O", 0.0478, 0.6804, 0.8197], ["O", 0.1447, 0.8677, 0.5444], ["O", 0.7467, 0.4189, 0.8208], ["O", 0.3424, 0.7729, 0.7758], ["O", 0.8519, 0.0882, 0.1778], ["O", 0.6016, 0.3472, 0.5894], ["O", 0.4918, 0.5788, 0.5845], ["O", 0.1304, 0.1504, 0.0163], ["O", 0.9556, 0.9696, 0.0177], ["O", 0.3805, 0.906, 0.0392], ["O", 0.5375, 0.8815, 0.8735], ["O", 0.7139, 0.9432, 0.3172], ["O", 0.9881, 0.9266, 0.302], ["O", 0.9773, 0.1108, 0.7472], ["O", 0.9902, 0.7042, 0.4905], ["Hf", 0.0312, 0.2261, 0.8748], ["Hf", 0.9609, 0.8356, 0.8947], ["O", 0.7499, 0.1816, 0.6706], ["O", 0.4448, 0.1498, 0.1086], ["O", 0.1033, 0.4992, 0.1109], ["O", 0.2498, 0.5275, 0.8412], ["Hf", 0.6043, 0.1737, 0.5206], ["O", 0.7113, 0.0153, 0.5215], ["Hf", 0.1324, 0.6008, 0.9671], ["Hf", 0.4458, 0.4092, 0.4971], ["Zr", 0.671, 0.7603, 0.8005], ["Hf", 0.0986, 0.015, 0.6471], ["O", 0.2769, 0.1674, 0.3159], ["O", 0.0204, 0.1688, 0.3081], ["O", 0.3396, 0.4121, 0.1553], ["O", 0.4148, 0.8853, 0.5395], ["Hf", 0.6494, 0.2779, 0.7823], ["O", 0.804, 0.4569, 0.2087], ["O", 0.7472, 0.635, 0.686], ["Zr", 0.6563, 0.8118, 0.1994], ["Hf", 0.3739, 0.5979, 0.7211], ["O", 0.5822, 0.5028, 0.3931]]}, "run_times": ["r²SCAN and HSE06 on the channel's crystal in our DFT code (8 atoms): 26 s on 16 vCPUs (Intel Xeon).", "melt, quench and vibrations of the glass with PET-MAD, 6 runs (99 atoms): 1,699 to 2,197 s each on 4 vCPUs (AMD EPYC).", "r²SCAN relaxation of the glass in our DFT code, 6 runs (99 atoms): 256 to 1,039 s each on 16 vCPUs (AMD EPYC, Intel Xeon).", "levels of the glass in our DFT code, once with HSE06 and twice with dielectric-dependent PBE0, 6 runs (99 atoms): 452 to 1,726 s each on 16 vCPUs (AMD EPYC, Intel Xeon).", "melt and quench of the insulator on the channel with PET-MAD, 10 runs (215 atoms): 509 to 4,588 s each on 16 vCPUs (AMD EPYC, Intel Xeon).", "r²SCAN relaxation of the stack in our DFT code, 10 runs (215 atoms): 148 to 418 s each on 16 vCPUs (AMD EPYC, Intel Xeon)."]}